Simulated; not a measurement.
{"material": "amorphous LaScO₃ on Si", "family": "amorphous insulators on silicon, germanium and other cubic channels", "design": {"channel": "Si", "host": "La", "guest": "Sc", "share": 0.5, "nitrogen": 0}, "what": "one periodic stack of amorphous LaScO₃ and Si(001), with two interfaces", "formula": "La22Sc22O82Si88", "method": "A stack is periodic, with two abrupt interfaces on Si(001), and has no native oxide, interlayer, hydrogen or fixed charge. The insulator has just enough extra anions to take the electrons of the faces' cut bonds. The insulator was melted and quenched between the faces by the learned potential PET-MAD, with every mass set to 25 u, under restraints that keep the channel whole, its back bonds free of anions, the anions apart and the film unpolarised. Then r²SCAN relaxed it for up to about eight steps at one k-point, with the channel's inner planes held, and lined up the two sides by the potentials at their atoms. The insulator's edges are medians over 6 cells of the glass alone, which PET-MAD quenched and r²SCAN relaxed. They are from PBE0 with 1/ε∞ of exact exchange, in one snapshot of PET-MAD's zero-point and 300 K vibrations. The channel's edges are HSE06's at r²SCAN's lattice, with the valence edge raised as spin–orbit coupling raises r²SCAN's. The code is our DFT code, but for the channel's lattice and spin–orbit shift and the glass's ε∞, which are VASP's.", "check_against_measurements": {"summary": "This method failed its check, against internal photoemission from one group on 12 channels and photoemission from seven groups on silicon. Between channels, a change in the insulator's conduction edge over the channel's valence edge was 0.68 eV off (root mean square), where 0.5 was allowed and predicting no change gives 0.70. A change of insulator was 0.69 eV off for electrons, against 0.64, and 0.87 for holes, against 0.92. Without silica, both were about twice as far off as predicting no change. Against internal photoemission, the conduction edges of insulators other than silica lay 0.5 eV too low on silicon, on average, and 0.5 eV too high on germanium. Barriers for holes were 0.7 eV too high on average, and Al₂O₃'s and HfO₂'s on silicon 0.9 to 2.3 eV too high. Nine of the alloy channels weren't compared, SiGe among them. The channel's gap, which the barrier for electrons subtracts, is unchecked, as are the density, the permittivity and the bonds.", "properties": {}}, "caveats": ["The potential feels no long-range field, and it sets where the ions near the interface end up, and so the interface's dipole. Melting eight pairs again in r²SCAN moved their mean barriers by up to 0.7 eV, and the standard errors leave that out.", "A stack has a gap if r²SCAN gives it over 0.3 eV at its one k-point. The others are averaged in, and the mean is unsound if they are the majority.", "By our own rule, a cell is partly crystallised if its cations' strongest Bragg peak is over half a perfect crystal's. Glassy ones have 0.15 to 0.4 of it, and some lie between.", "The hybrid's gaps of these glasses can miss those of real films by about 2 eV either way. Silica's is 9.9 eV against a measured 8.9 (Afanas'ev and Stesmans, 2000)."], "against_photoemission": "In this design's mean, the insulator's conduction edge over the channel's valence edge is 0.22 eV below one group's measured value, and the barrier for holes is within 0.1 eV of what follows from that group's gap of the insulator.", "this_stack": {"electron_barrier_ev": 1.685, "hole_barrier_ev": 2.655, "r2scan_gap_at_one_k_point_ev": 1.24}, "mean_of_all_stacks": {"electron_barrier_ev": 1.762, "hole_barrier_ev": 2.578, "percent_with_a_gap": 100.0}, "partly_crystallised": false, "strongest_bragg_peak_of_the_cations": 0.309, "mean_atom_of_the_channel_faces": {"bonds_to_insulator_anions": 2.0, "bonds_to_insulator_cations": 0.0, "bonds_along_the_face": 0.0, "share_with_under_four_bonds": 0.0}, "largest_force_left_ev_angstrom": 0.267, "quench_ps": 13.8, "structure_from_learned_potential": {"lattice_angstrom": [[10.88, 0.0, 0.0], [0.0, 10.88, 0.0], [0.0, 0.0, 31.033]], "sites_fractional": [["Si", 0.0305, 0.033, 0.442], ["Si", 0.2334, 0.2489, 0.438], ["Si", 0.9877, 0.4877, 0.4378], ["Si", 0.2862, 0.7657, 0.4392], ["Si", 0.4798, 0.9861, 0.4378], ["Si", 0.7773, 0.2731, 0.4419], ["Si", 0.5251, 0.5286, 0.4376], ["Si", 0.7373, 0.7349, 0.4419], ["Si", 0.1243, 0.3802, 0.3926], ["Si", 0.3737, 0.1309, 0.3955], ["Si", 0.1323, 0.8782, 0.3993], ["Si", 0.3856, 0.6306, 0.3923], ["Si", 0.631, 0.377, 0.3973], ["Si", 0.8821, 0.1299, 0.397], ["Si", 0.6293, 0.8777, 0.397], ["Si", 0.8759, 0.6293, 0.3958], ["Si", 0.001, 0.2519, 0.35], ["Si", 0.2505, 0.0024, 0.3516], ["Si", 0.0041, 0.7545, 0.3531], ["Si", 0.2538, 0.5045, 0.3508], ["Si", 0.5036, 0.2529, 0.3523], ["Si", 0.7536, 0.0034, 0.3529], ["Si", 0.5076, 0.7568, 0.3497], ["Si", 0.7526, 0.5019, 0.3513], ["Si", 0.125, 0.125, 0.3068], ["Si", 0.375, 0.375, 0.3068], ["Si", 0.125, 0.625, 0.3068], ["Si", 0.375, 0.875, 0.3068], ["Si", 0.625, 0.125, 0.3068], ["Si", 0.875, 0.375, 0.3068], ["Si", 0.625, 0.625, 0.3068], ["Si", 0.875, 0.875, 0.3068], ["Si", 0.0, 0.0, 0.2629], ["Si", 0.25, 0.25, 0.2629], ["Si", 0.0, 0.5, 0.2629], ["Si", 0.25, 0.75, 0.2629], ["Si", 0.5, 0.0, 0.2629], ["Si", 0.75, 0.25, 0.2629], ["Si", 0.5, 0.5, 0.2629], ["Si", 0.75, 0.75, 0.2629], ["Si", 0.125, 0.375, 0.2191], ["Si", 0.375, 0.125, 0.2191], ["Si", 0.125, 0.875, 0.2191], ["Si", 0.375, 0.625, 0.2191], ["Si", 0.625, 0.375, 0.2191], ["Si", 0.875, 0.125, 0.2191], ["Si", 0.625, 0.875, 0.2191], ["Si", 0.875, 0.625, 0.2191], ["Si", 0.0, 0.25, 0.1753], ["Si", 0.25, 0.0, 0.1753], ["Si", 0.0, 0.75, 0.1753], ["Si", 0.25, 0.5, 0.1753], ["Si", 0.5, 0.25, 0.1753], ["Si", 0.75, 0.0, 0.1753], ["Si", 0.5, 0.75, 0.1753], ["Si", 0.75, 0.5, 0.1753], ["Si", 0.125, 0.125, 0.1315], ["Si", 0.375, 0.375, 0.1315], ["Si", 0.125, 0.625, 0.1315], ["Si", 0.375, 0.875, 0.1315], ["Si", 0.625, 0.125, 0.1315], ["Si", 0.875, 0.375, 0.1315], ["Si", 0.625, 0.625, 0.1315], ["Si", 0.875, 0.875, 0.1315], ["Si", 0.0035, 0.9947, 0.0868], ["Si", 0.2519, 0.2468, 0.0866], ["Si", 0.0012, 0.4976, 0.0863], ["Si", 0.2517, 0.7473, 0.085], ["Si", 0.5028, 0.9959, 0.0852], ["Si", 0.7534, 0.2458, 0.0867], ["Si", 0.4998, 0.4982, 0.0874], ["Si", 0.7502, 0.7509, 0.0886], ["Si", 0.1228, 0.3678, 0.0417], ["Si", 0.3749, 0.1187, 0.041], ["Si", 0.1256, 0.8702, 0.0398], ["Si", 0.3755, 0.618, 0.0408], ["Si", 0.6268, 0.3714, 0.0441], ["Si", 0.8737, 0.1135, 0.0426], ["Si", 0.6297, 0.8671, 0.0411], ["Si", 0.873, 0.627, 0.045], ["Si", 0.0141, 0.2196, 0.9994], ["Si", 0.2294, 0.0169, 0.9955], ["Si", 0.9781, 0.7596, 0.9975], ["Si", 0.2685, 0.4693, 0.9973], ["Si", 0.4879, 0.2623, 0.0001], ["Si", 0.774, 0.9693, 0.9957], ["Si", 0.5213, 0.724, 0.998], ["Si", 0.7316, 0.5194, 0.0027], ["Sc", 0.8492, 0.0567, 0.5355], ["O", 0.1876, 0.4218, 0.7855], ["La", 0.7416, 0.2366, 0.9221], ["O", 0.1628, 0.3235, 0.6373], ["La", 0.07, 0.7784, 0.5265], ["O", 0.9368, 0.1931, 0.5633], ["O", 0.5428, 0.4859, 0.6598], ["La", 0.8047, 0.5581, 0.6718], ["O", 0.1121, 0.0698, 0.6165], ["O", 0.579, 0.3331, 0.5674], ["O", 0.8499, 0.0993, 0.6561], ["O", 0.8857, 0.0978, 0.8836], ["Sc", 0.5756, 0.7814, 0.8483], ["Sc", 0.8583, 0.208, 0.7257], ["Sc", 0.1526, 0.0442, 0.7475], ["Sc", 0.5455, 0.5122, 0.5397], ["La", 0.9658, 0.5149, 0.8086], ["O", 0.2066, 0.8523, 0.8762], ["La", 0.2733, 0.7063, 0.8172], ["O", 0.7298, 0.0262, 0.9498], ["O", 0.9053, 0.9082, 0.5674], ["O", 0.2759, 0.6795, 0.7335], ["Sc", 0.3791, 0.8656, 0.9069], ["O", 0.2411, 0.6898, 0.4806], ["O", 0.8814, 0.8681, 0.9793], ["O", 0.0339, 0.2095, 0.7043], ["O", 0.3826, 0.877, 0.4566], ["Sc", 0.7907, 0.9195, 0.8931], ["O", 0.0178, 0.5849, 0.6892], ["O", 0.7038, 0.2288, 0.8463], ["O", 0.3812, 0.3678, 0.9893], ["O", 0.4853, 0.5131, 0.7565], ["La", 0.0874, 0.5295, 0.6137], ["O", 0.2854, 0.5483, 0.6503], ["Sc", 0.1645, 0.2582, 0.8214], ["O", 0.0241, 0.6855, 0.9547], ["O", 0.9019, 0.3883, 0.6204], ["O", 0.3556, 0.3628, 0.7059], ["La", 0.1414, 0.3921, 0.7107], ["O", 0.267, 0.9775, 0.9471], ["La", 0.3573, 0.6942, 0.6018], ["O", 0.0431, 0.5337, 0.4836], ["O", 0.0195, 0.9167, 0.7211], ["La", 0.7107, 0.2378, 0.6219], ["O", 0.1913, 0.6373, 0.5603], ["O", 0.1383, 0.1369, 0.456], ["O", 0.8507, 0.5176, 0.8739], ["O", 0.7727, 0.7704, 0.64], ["O", 0.9463, 0.6364, 0.5685], ["O", 0.5121, 0.0014, 0.7337], ["Sc", 0.7123, 0.5807, 0.91], ["Sc", 0.0692, 0.7464, 0.8946], ["O", 0.4285, 0.3712, 0.8344], ["Sc", 0.242, 0.4998, 0.5152], ["O", 0.4559, 0.7917, 0.9592], ["O", 0.2772, 0.1914, 0.7663], ["O", 0.5007, 0.7395, 0.6988], ["La", 0.9566, 0.9129, 0.643], ["La", 0.5869, 0.0676, 0.8073], ["O", 0.7268, 0.532, 0.5434], ["O", 0.2352, 0.2173, 0.8786], ["O", 0.1179, 0.118, 0.9825], ["O", 0.9555, 0.2666, 0.9541], ["La", 0.4446, 0.9341, 0.5455], ["La", 0.0998, 0.0558, 0.8938], ["Sc", 0.0112, 0.2164, 0.6347], ["O", 0.7187, 0.9177, 0.8329], ["O", 0.4168, 0.7076, 0.8707], ["La", 0.0161, 0.4534, 0.9194], ["O", 0.1261, 0.3873, 0.5502], ["Sc", 0.3827, 0.8591, 0.7371], ["O", 0.0114, 0.3258, 0.8521], ["La", 0.7542, 0.7365, 0.561], ["La", 0.8998, 0.4195, 0.5374], ["O", 0.4913, 0.9518, 0.8663], ["La", 0.174, 0.1798, 0.5414], ["Sc", 0.2562, 0.9604, 0.634], ["O", 0.8052, 0.0892, 0.7722], ["O", 0.753, 0.322, 0.6903], ["Sc", 0.886, 0.1938, 0.8239], ["O", 0.5257, 0.213, 0.665], ["O", 0.2324, 0.8952, 0.7718], ["O", 0.6269, 0.6173, 0.9811], ["O", 0.7961, 0.7847, 0.4861], ["O", 0.6957, 0.7604, 0.9007], ["O", 0.9813, 0.9974, 0.4898], ["O", 0.4769, 0.7887, 0.7873], ["La", 0.3938, 0.3643, 0.9054], ["O", 0.3752, 0.4894, 0.5648], ["O", 0.53, 0.7038, 0.5562], ["Sc", 0.4028, 0.5754, 0.7002], ["O", 0.5264, 0.0508, 0.4819], ["O", 0.668, 0.6379, 0.8177], ["O", 0.4628, 0.4832, 0.4823], ["O", 0.2258, 0.4847, 0.9473], ["O", 0.8837, 0.3805, 0.4542], ["O", 0.2468, 0.8963, 0.5622], ["Sc", 0.3738, 0.3657, 0.7743], ["Sc", 0.1069, 0.7402, 0.719], ["O", 0.1602, 0.8126, 0.6509], ["O", 0.5349, 0.2319, 0.9514], ["O", 0.7367, 0.2236, 0.4895], ["O", 0.7344, 0.8079, 0.7348], ["O", 0.3874, 0.1476, 0.5539], ["O", 0.9508, 0.8597, 0.8703], ["O", 0.7983, 0.4709, 0.9585], ["O", 0.265, 0.3178, 0.4828], ["O", 0.0603, 0.105, 0.8077], ["O", 0.7122, 0.529, 0.7335], ["La", 0.8865, 0.8778, 0.7843], ["O", 0.0266, 0.7017, 0.776], ["Sc", 0.567, 0.1931, 0.526], ["Sc", 0.5893, 0.3809, 0.7114], ["La", 0.6289, 0.896, 0.6763], ["O", 0.5349, 0.2583, 0.7598], ["O", 0.4388, 0.9054, 0.6225], ["Sc", 0.4174, 0.1535, 0.7155], ["Sc", 0.6153, 0.6781, 0.7571], ["La", 0.3893, 0.3502, 0.6231], ["O", 0.1055, 0.5961, 0.8629], ["La", 0.6369, 0.4249, 0.8198], ["O", 0.2864, 0.0252, 0.6962], ["O", 0.6004, 0.4423, 0.8949], ["O", 0.8839, 0.3298, 0.7753], ["O", 0.6306, 0.6298, 0.4522], ["O", 0.6695, 0.0776, 0.561]]}, "structure_after_r2scan": {"lattice_angstrom": [[10.88, 0.0, 0.0], [0.0, 10.88, 0.0], [0.0, 0.0, 31.033]], "sites_fractional": [["Si", 0.0264, 0.032, 0.442], ["Si", 0.2299, 0.2498, 0.4368], ["Si", 0.9842, 0.483, 0.4379], ["Si", 0.285, 0.7728, 0.4409], ["Si", 0.4811, 0.9891, 0.4364], ["Si", 0.7784, 0.2703, 0.4412], ["Si", 0.5393, 0.5071, 0.4385], ["Si", 0.736, 0.7262, 0.4429], ["Si", 0.1218, 0.3801, 0.392], ["Si", 0.3734, 0.1329, 0.395], ["Si", 0.1311, 0.8778, 0.3991], ["Si", 0.3859, 0.6224, 0.3986], ["Si", 0.6381, 0.3706, 0.3935], ["Si", 0.8801, 0.1262, 0.3969], ["Si", 0.628, 0.8725, 0.3981], ["Si", 0.8759, 0.6274, 0.3959], ["Si", 0.9989, 0.2502, 0.3498], ["Si", 0.2496, 0.0032, 0.3514], ["Si", 0.0037, 0.7538, 0.3528], ["Si", 0.2549, 0.5054, 0.3517], ["Si", 0.5027, 0.2515, 0.3509], ["Si", 0.7511, 0.9995, 0.3528], ["Si", 0.5035, 0.7497, 0.3517], ["Si", 0.7552, 0.5022, 0.3499], ["Si", 0.125, 0.125, 0.3068], ["Si", 0.375, 0.375, 0.3068], ["Si", 0.125, 0.625, 0.3068], ["Si", 0.375, 0.875, 0.3068], ["Si", 0.625, 0.125, 0.3068], ["Si", 0.875, 0.375, 0.3068], ["Si", 0.625, 0.625, 0.3068], ["Si", 0.875, 0.875, 0.3068], ["Si", 0.0, 0.0, 0.2629], ["Si", 0.25, 0.25, 0.2629], ["Si", 0.0, 0.5, 0.2629], ["Si", 0.25, 0.75, 0.2629], ["Si", 0.5, 0.0, 0.2629], ["Si", 0.75, 0.25, 0.2629], ["Si", 0.5, 0.5, 0.2629], ["Si", 0.75, 0.75, 0.2629], ["Si", 0.125, 0.375, 0.2191], ["Si", 0.375, 0.125, 0.2191], ["Si", 0.125, 0.875, 0.2191], ["Si", 0.375, 0.625, 0.2191], ["Si", 0.625, 0.375, 0.2191], ["Si", 0.875, 0.125, 0.2191], ["Si", 0.625, 0.875, 0.2191], ["Si", 0.875, 0.625, 0.2191], ["Si", 0.0, 0.25, 0.1753], ["Si", 0.25, 0.0, 0.1753], ["Si", 0.0, 0.75, 0.1753], ["Si", 0.25, 0.5, 0.1753], ["Si", 0.5, 0.25, 0.1753], ["Si", 0.75, 0.0, 0.1753], ["Si", 0.5, 0.75, 0.1753], ["Si", 0.75, 0.5, 0.1753], ["Si", 0.125, 0.125, 0.1315], ["Si", 0.375, 0.375, 0.1315], ["Si", 0.125, 0.625, 0.1315], ["Si", 0.375, 0.875, 0.1315], ["Si", 0.625, 0.125, 0.1315], ["Si", 0.875, 0.375, 0.1315], ["Si", 0.625, 0.625, 0.1315], ["Si", 0.875, 0.875, 0.1315], ["Si", 0.0018, 0.9963, 0.0872], ["Si", 0.2496, 0.249, 0.0868], ["Si", 0.9974, 0.5012, 0.0866], ["Si", 0.2497, 0.7499, 0.0855], ["Si", 0.5001, 0.9979, 0.0853], ["Si", 0.7498, 0.2495, 0.0872], ["Si", 0.4987, 0.4992, 0.0873], ["Si", 0.7479, 0.7525, 0.0881], ["Si", 0.1171, 0.3708, 0.0428], ["Si", 0.3714, 0.1211, 0.041], ["Si", 0.123, 0.8725, 0.0399], ["Si", 0.3736, 0.6214, 0.0418], ["Si", 0.6257, 0.3745, 0.0429], ["Si", 0.8698, 0.1173, 0.0445], ["Si", 0.6256, 0.8703, 0.041], ["Si", 0.8689, 0.6278, 0.0436], ["Si", 0.0049, 0.2251, 0.0007], ["Si", 0.2208, 0.0243, 0.9961], ["Si", 0.9735, 0.7649, 0.9977], ["Si", 0.2632, 0.4738, 0.0001], ["Si", 0.4821, 0.2666, 0.0003], ["Si", 0.7706, 0.9766, 0.9974], ["Si", 0.5161, 0.7277, 0.998], ["Si", 0.7265, 0.5234, 0.9996], ["Sc", 0.8207, 0.0732, 0.5348], ["O", 0.1589, 0.4407, 0.7873], ["La", 0.7301, 0.2511, 0.9203], ["O", 0.1438, 0.385, 0.643], ["La", 0.0357, 0.7655, 0.5162], ["O", 0.8778, 0.1995, 0.576], ["O", 0.5256, 0.5036, 0.6635], ["La", 0.7744, 0.5608, 0.6765], ["O", 0.1228, 0.1015, 0.6121], ["O", 0.5601, 0.3368, 0.568], ["O", 0.7615, 0.0661, 0.6674], ["O", 0.8649, 0.1108, 0.8815], ["Sc", 0.5548, 0.793, 0.8515], ["Sc", 0.8285, 0.1976, 0.7181], ["Sc", 0.1405, 0.044, 0.7549], ["Sc", 0.5372, 0.5138, 0.5392], ["La", 0.9523, 0.5295, 0.8077], ["O", 0.1759, 0.848, 0.8806], ["La", 0.2537, 0.7145, 0.8188], ["O", 0.7256, 0.0381, 0.9523], ["O", 0.8759, 0.9288, 0.5694], ["O", 0.2517, 0.7126, 0.7317], ["Sc", 0.355, 0.8657, 0.9094], ["O", 0.2293, 0.7126, 0.4839], ["O", 0.8776, 0.8757, 0.9807], ["O", 0.9816, 0.204, 0.6804], ["O", 0.3829, 0.8839, 0.4565], ["Sc", 0.7707, 0.9335, 0.8946], ["O", 0.9916, 0.5924, 0.6989], ["O", 0.6902, 0.2442, 0.8419], ["O", 0.3746, 0.3721, 0.991], ["O", 0.4477, 0.5374, 0.7627], ["La", 0.0613, 0.5903, 0.6238], ["O", 0.286, 0.5957, 0.6427], ["Sc", 0.1409, 0.2785, 0.8248], ["O", 0.0182, 0.6935, 0.9543], ["O", 0.8991, 0.4283, 0.6205], ["O", 0.3213, 0.4036, 0.7063], ["La", 0.0907, 0.3717, 0.7157], ["O", 0.2571, 0.9894, 0.9473], ["La", 0.3348, 0.7103, 0.5839], ["O", 0.0362, 0.5293, 0.4849], ["O", 0.0055, 0.9335, 0.7264], ["La", 0.6755, 0.2273, 0.6205], ["O", 0.1565, 0.6267, 0.5577], ["O", 0.1383, 0.1333, 0.4528], ["O", 0.8727, 0.5755, 0.8783], ["O", 0.763, 0.7644, 0.6424], ["O", 0.9253, 0.6475, 0.5641], ["O", 0.4956, 0.0166, 0.7357], ["Sc", 0.7058, 0.5957, 0.905], ["Sc", 0.0303, 0.7371, 0.8911], ["O", 0.3877, 0.3621, 0.8347], ["Sc", 0.2003, 0.4709, 0.522], ["O", 0.444, 0.7932, 0.9601], ["O", 0.2346, 0.2137, 0.7598], ["O", 0.4887, 0.7462, 0.7065], ["La", 0.9439, 0.9729, 0.6411], ["La", 0.5613, 0.0745, 0.8091], ["O", 0.7084, 0.5361, 0.5563], ["O", 0.194, 0.248, 0.8847], ["O", 0.1079, 0.1233, 0.9845], ["O", 0.9427, 0.2721, 0.9558], ["La", 0.4587, 0.9567, 0.5463], ["La", 0.0789, 0.0521, 0.8924], ["Sc", 0.0188, 0.2729, 0.6183], ["O", 0.694, 0.9299, 0.835], ["O", 0.3982, 0.7129, 0.8723], ["La", 0.0161, 0.453, 0.9191], ["O", 0.1004, 0.347, 0.5562], ["Sc", 0.37, 0.8713, 0.7398], ["O", 0.9764, 0.3444, 0.8497], ["La", 0.7387, 0.7464, 0.5656], ["La", 0.8784, 0.4328, 0.5417], ["O", 0.4656, 0.9603, 0.8694], ["La", 0.176, 0.1328, 0.537], ["Sc", 0.2439, 0.9632, 0.6338], ["O", 0.7854, 0.0952, 0.7721], ["O", 0.7238, 0.3241, 0.6875], ["Sc", 0.8686, 0.2011, 0.8202], ["O", 0.4825, 0.2336, 0.6656], ["O", 0.2366, 0.9199, 0.7823], ["O", 0.6209, 0.6228, 0.9802], ["O", 0.8042, 0.7719, 0.4865], ["O", 0.6779, 0.7751, 0.9035], ["O", 0.9787, 0.0076, 0.4916], ["O", 0.47, 0.8056, 0.7907], ["La", 0.3756, 0.3723, 0.9071], ["O", 0.3583, 0.4951, 0.5578], ["O", 0.5223, 0.7096, 0.55], ["Sc", 0.3749, 0.5978, 0.7], ["O", 0.5325, 0.0588, 0.4787], ["O", 0.6486, 0.6391, 0.8249], ["O", 0.5151, 0.4234, 0.4821], ["O", 0.2192, 0.4918, 0.9501], ["O", 0.8796, 0.3799, 0.4547], ["O", 0.243, 0.9269, 0.5596], ["Sc", 0.3378, 0.388, 0.7722], ["Sc", 0.0763, 0.7542, 0.7211], ["O", 0.1164, 0.8284, 0.6468], ["O", 0.5246, 0.2395, 0.9508], ["O", 0.7361, 0.2246, 0.4896], ["O", 0.7263, 0.7931, 0.7388], ["O", 0.3838, 0.1538, 0.5434], ["O", 0.9281, 0.874, 0.8703], ["O", 0.7883, 0.4764, 0.9542], ["O", 0.2549, 0.3205, 0.482], ["O", 0.0501, 0.113, 0.8138], ["O", 0.6825, 0.5162, 0.7412], ["La", 0.8627, 0.8871, 0.7872], ["O", 0.0178, 0.7231, 0.7821], ["Sc", 0.5449, 0.2248, 0.5172], ["Sc", 0.5614, 0.3852, 0.7106], ["La", 0.6242, 0.8948, 0.6798], ["O", 0.4957, 0.2708, 0.759], ["O", 0.4229, 0.9106, 0.6228], ["Sc", 0.3917, 0.1587, 0.7158], ["Sc", 0.5917, 0.6809, 0.7619], ["La", 0.3591, 0.3847, 0.6259], ["O", 0.1075, 0.5953, 0.861], ["La", 0.5939, 0.4297, 0.8187], ["O", 0.2673, 0.0184, 0.699], ["O", 0.5929, 0.4478, 0.8933], ["O", 0.9132, 0.3159, 0.7627], ["O", 0.6326, 0.6183, 0.4561], ["O", 0.6423, 0.0852, 0.5578]]}, "definitions": "The barrier for holes is the channel's valence edge less the insulator's, and that for electrons is the insulator's conduction edge less the channel's. By our own rule, the glass's valence edge passes over one filled level for every 20 anions, which in oxides usually puts it 0.2 to 0.7 eV under the highest, and with nitrogen can put it further. Its conduction edge passes over up to as many empty levels that are spread over fewer than ten atoms.", "run_times": ["r²SCAN and HSE06 on the channel's crystal in our DFT code (8 atoms): 26 s on 16 vCPUs (Intel Xeon).", "melt, quench and vibrations of the glass with PET-MAD, 6 runs (100 atoms): 2,043 to 2,118 s each on 4 vCPUs (AMD EPYC).", "r²SCAN relaxation of the glass in our DFT code, 6 runs (100 atoms): 109 to 695 s each on 16 vCPUs (AMD EPYC, Intel Xeon).", "levels of the glass in our DFT code, once with HSE06 and twice with dielectric-dependent PBE0, 6 runs (100 atoms): 292 to 590 s each on 16 vCPUs (AMD EPYC, Intel Xeon).", "melt and quench of the insulator on the channel with PET-MAD, 10 runs (214 atoms): 455 to 1,209 s each on 16 vCPUs (AMD EPYC, Intel Xeon).", "r²SCAN relaxation of the stack in our DFT code, 10 runs (214 atoms): 122 to 352 s each on 16 vCPUs (AMD EPYC, Intel Xeon)."]}